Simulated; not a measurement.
{"formula": "CoIn(BO3)2", "space_group": "R-3", "property": "infrared spectrum", "method": {"name": "r²SCAN+U (U = 2.3 eV on Co), from the harmonic vibrations at Γ and the Born charges", "program": "dft", "known_error": "In our tests of r²SCAN on 200 measured infrared and Raman lines of 41 crystals, half of the frequencies were within 1.6% and nine in ten within 7%, soft ones worst, but no intensity was compared with a measurement."}, "notes": ["By symmetry, the optical modes are 4Ag + 4Eg, seen in Raman spectra alone; and 5Au + 5Eu, seen in infrared spectra alone.", "Only a few kinds of bond are examined in naming a mode's motion, so it may also stretch others.", "The lines are at their harmonic, transverse frequencies. Stability away from Γ wasn't calculated. Intensities are areas, averaged over directions and for a mole of the formula as it's written. A relative one has the largest as 100, and is null where symmetry forbids the line. Brackets give the direction of the field that is absorbed. Only the main shares of the kinetic energy are given.", "The remaining notes are on the crystal's structure and ground state.", "In a compound of low-spin Fe, Co or Ni without moments, the gap in r²SCAN+U can be too wide as well as too narrow."], "values": {"infrared_active_lines": 10, "strongest_line_cm-1": 1237, "its_intensity_km_per_mol": 5805, "total_intensity_km_per_mol": 8369, "highest_polar_longitudinal_frequency_cm-1": 1375, "lines": [{"frequency_cm-1": 188, "symmetry": "Eu (⊥ c)", "relative_intensity": 4, "raman_active": false, "kinetic_energy": "In 51%, O 34%"}, {"frequency_cm-1": 216, "symmetry": "Au (∥ c)", "relative_intensity": 4, "raman_active": false, "kinetic_energy": "In 51%, O 41%"}, {"frequency_cm-1": 277, "symmetry": "Eg", "relative_intensity": null, "raman_active": true, "kinetic_energy": "O 89%", "motion": "shifts BO₃ groups"}, {"frequency_cm-1": 294, "symmetry": "Eu (⊥ c)", "relative_intensity": 0, "raman_active": false, "kinetic_energy": "O 75%, Co 16%", "motion": "turns BO₃ groups"}, {"frequency_cm-1": 359, "symmetry": "Ag", "relative_intensity": null, "raman_active": true, "kinetic_energy": "O 85%", "motion": "shifts BO₃ groups"}, {"frequency_cm-1": 360, "symmetry": "Au (∥ c)", "relative_intensity": 0, "raman_active": false, "kinetic_energy": "Co 49%, O 43%"}, {"frequency_cm-1": 431, "symmetry": "Eg", "relative_intensity": null, "raman_active": true, "kinetic_energy": "O 92%", "motion": "turns BO₃ groups"}, {"frequency_cm-1": 469, "symmetry": "Au (∥ c)", "relative_intensity": 2, "raman_active": false, "kinetic_energy": "O 48%, B 27%, Co 23%", "motion": "stretches Co–O"}, {"frequency_cm-1": 476, "symmetry": "Eu (⊥ c)", "relative_intensity": 15, "raman_active": false, "kinetic_energy": "Co 50%, O 39%", "motion": "stretches Co–O"}, {"frequency_cm-1": 501, "symmetry": "Ag", "relative_intensity": null, "raman_active": true, "kinetic_energy": "O 70%, B 30%"}, {"frequency_cm-1": 673, "symmetry": "Eg", "relative_intensity": null, "raman_active": true, "kinetic_energy": "O 93%", "motion": "bends BO₃ groups"}, {"frequency_cm-1": 690, "symmetry": "Eu (⊥ c)", "relative_intensity": 6, "raman_active": false, "kinetic_energy": "O 92%", "motion": "bends BO₃ groups"}, {"frequency_cm-1": 725, "symmetry": "Au (∥ c)", "relative_intensity": 11, "raman_active": false, "kinetic_energy": "B 62%, O 35%", "motion": "bends BO₃ groups"}, {"frequency_cm-1": 745, "symmetry": "Ag", "relative_intensity": null, "raman_active": true, "kinetic_energy": "B 55%, O 45%", "motion": "bends BO₃ groups"}, {"frequency_cm-1": 941, "symmetry": "Ag", "relative_intensity": null, "raman_active": true, "kinetic_energy": "O 100%", "motion": "stretches B–O symmetrically"}, {"frequency_cm-1": 957, "symmetry": "Au (∥ c)", "relative_intensity": 0, "raman_active": false, "kinetic_energy": "O 100%", "motion": "stretches B–O symmetrically"}, {"frequency_cm-1": 1237, "symmetry": "Eu (⊥ c)", "relative_intensity": 100, "raman_active": false, "kinetic_energy": "B 73%, O 27%", "motion": "stretches B–O antisymmetrically"}, {"frequency_cm-1": 1266, "symmetry": "Eg", "relative_intensity": null, "raman_active": true, "kinetic_energy": "B 73%, O 27%", "motion": "stretches B–O antisymmetrically"}]}, "structure": {"cell": {"a": 4.638, "c": 14.679}, "sites": [["Co", "3a", 0, 0, 0], ["In", "3b", 0, 0, 0.5], ["B", "6c", 0, 0, 0.2599], ["O", "18f", 0.0247, 0.3846, 0.4101]], "relaxed_in": "r²SCAN+U (U = 2.3 eV on Co)", "starting_structure": "a calculated one from the Alexandria database"}, "ground_state": {"method": "r²SCAN+U", "program": "dft", "energy_above_hull_meV_per_atom": 29, "magnetic_order": "none"}, "notes_on_the_results": {"notes": ["The Born charges, as means over directions and each element's atoms, are 2.58 for Co, 3.74 for In, 2.30 for B and −1.82 for O. A line's dipole needn't follow from the mean Born charges, since their principal values run from 0.80 to 3.05 for B and from −2.65 to −0.99 for O.", "The remaining notes are on the crystal's structure and ground state.", "The crystal's relaxation began in space group P-1 with 10 atoms in the primitive cell, and ended within 0.03 Å of the higher symmetry of space group R-3."]}, "run_times": {"this_property": ["r²SCAN+U DFPT Γ-point phonons, permittivity and Born charges with their ground state (10 atoms, 168 k-points, further k-points of its own for the field's response): 40 s on 16 vCPUs (Intel Xeon)."]}}